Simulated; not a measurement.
{"material": "amorphous Ga₀.₆In₀.₄O₁.₅ on GaN", "family": "amorphous insulators on GaN and silicon carbide", "design": {"channel": "GaN", "host": "Ga", "guest": "In", "share": 0.4, "nitrogen": 0}, "what": "one cell of amorphous Ga₀.₆In₀.₄O₁.₅", "formula": "Ga29In19O72", "method": "Quenched from the melt with the learned potential PET-MAD, which also gave the vibrations, and relaxed with its cell in r²SCAN (our DFT code). The gap with vibrations is from one snapshot, so its difference from the gap at rest is noisy. A gap is at Γ. It passes over one filled level for every 20 anions, and up to as many empty ones that are spread over fewer than ten atoms. The optical permittivity is from r²SCAN in VASP.", "check_against_measurements": {"summary": "Barriers for holes were compared with 18 photoemission values from three groups, mostly of simple oxides on GaN. A change of insulator within one group's values was 0.63 eV off, against 1.03 eV for predicting no change, but among the metal oxides alone it was hardly better than predicting no change. Barriers for electrons failed the same check (1.6 eV off, no better than no change), and oxynitrides, the interface's own dipole and the other properties are unchecked.", "properties": {"barrier for holes": {"bar": "missed, with an error in a change of 0.63 eV, where 0.5 was allowed and predicting no change gives 1.03", "least_change_taken_as_resolved": "0.65 eV"}}, "failed": {"barrier for electrons": "an error in a change of 1.63 eV, against a bar of 0.50 and 1.60 for predicting no change"}}, "known_limit": "Against 12 measured cases on GaN and SiC, ten of this method's conduction edges were within about 0.8 eV, as often high as low. MgO's was about 3 eV too low, and that of an oxide of Al and Ti 1.5 eV too high. So a change in the barrier for electrons between insulators was no better than predicting none.", "caveats": ["By our own rule, a cell is partly crystallised if its cations' strongest Bragg peak is over half a perfect crystal's. Glassy ones have 0.15 to 0.4 of it, and some lie between.", "The hybrid's gaps of these glasses can miss those of real films by about 2 eV either way. Silica's is 9.9 eV against a measured 8.9 (Afanas'ev and Stesmans, 2000), and MgO's barriers on GaN are 2.3 eV for holes and 0.1 for electrons, against a measured 1.2 and 2.8 (Supardan and colleagues, 2019)."], "quench_ps": 14.7, "partly_crystallised": false, "density_g_cm3": 5.821, "optical_permittivity_zz": 3.925, "gap_ev": {"r2scan": 1.944, "hse06": 3.005, "dielectric_dependent_pbe0": 3.778, "dielectric_dependent_pbe0_with_vibrations": 3.647}, "cations": {"Ga": {"anions_around": 4.414, "median_bond_angstrom": 1.875}, "In": {"anions_around": 5.526, "median_bond_angstrom": 2.155}}, "largest_force_left_ev_angstrom": 0.037, "structure_from_learned_potential": {"lattice_angstrom": [[11.53, 0.0, 0.0], [0.0, 11.53, 0.0], [0.0, 0.0, 11.53]], "sites_fractional": [["O", 0.0333, 0.9747, 0.5273], ["O", 0.2858, 0.1921, 0.109], ["O", 0.5207, 0.1038, 0.8648], ["O", 0.4197, 0.1452, 0.615], ["O", 0.3049, 0.5943, 0.6868], ["O", 0.5045, 0.1249, 0.2376], ["O", 0.4355, 0.8416, 0.2243], ["In", 0.5047, 0.9312, 0.8248], ["In", 0.5675, 0.9574, 0.2237], ["O", 0.1819, 0.3657, 0.7121], ["O", 0.6985, 0.3004, 0.6733], ["O", 0.5724, 0.6124, 0.3598], ["O", 0.061, 0.5072, 0.5572], ["O", 0.9313, 0.1748, 0.7813], ["Ga", 0.3863, 0.74, 0.6837], ["O", 0.2543, 0.9637, 0.5082], ["Ga", 0.8757, 0.0462, 0.3971], ["Ga", 0.4025, 0.0016, 0.5494], ["In", 0.3002, 0.8469, 0.3414], ["In", 0.0265, 0.1675, 0.9319], ["O", 0.1305, 0.1705, 0.6091], ["In", 0.5358, 0.6826, 0.1967], ["In", 0.2797, 0.2141, 0.7119], ["Ga", 0.6671, 0.1751, 0.2973], ["In", 0.067, 0.9374, 0.1854], ["In", 0.8075, 0.3339, 0.0336], ["Ga", 0.1573, 0.4239, 0.8578], ["O", 0.3612, 0.7318, 0.4756], ["O", 0.9128, 0.1857, 0.074], ["Ga", 0.9915, 0.0908, 0.6496], ["Ga", 0.3925, 0.7619, 0.9748], ["Ga", 0.6432, 0.9568, 0.5046], ["O", 0.5003, 0.9643, 0.4327], ["O", 0.2069, 0.1554, 0.8639], ["In", 0.9131, 0.6067, 0.8916], ["In", 0.2769, 0.0561, 0.9888], ["Ga", 0.9557, 0.8224, 0.5156], ["O", 0.0244, 0.5952, 0.0678], ["O", 0.8312, 0.2059, 0.3301], ["O", 0.4507, 0.4138, 0.5227], ["In", 0.2096, 0.6072, 0.5331], ["O", 0.1574, 0.7891, 0.2376], ["Ga", 0.9355, 0.5391, 0.4664], ["O", 0.6785, 0.8158, 0.1984], ["O", 0.6568, 0.7954, 0.5142], ["Ga", 0.8258, 0.7999, 0.2583], ["O", 0.8488, 0.8552, 0.6448], ["O", 0.7771, 0.6872, 0.9822], ["O", 0.8024, 0.4518, 0.4428], ["In", 0.1519, 0.1145, 0.4303], ["Ga", 0.3513, 0.4916, 0.2864], ["O", 0.8321, 0.6431, 0.2633], ["Ga", 0.4561, 0.2901, 0.4335], ["Ga", 0.3455, 0.1384, 0.2502], ["O", 0.0228, 0.7626, 0.8749], ["O", 0.6622, 0.0238, 0.654], ["O", 0.6075, 0.5005, 0.1542], ["O", 0.2502, 0.4821, 0.4075], ["In", 0.7587, 0.8697, 0.0161], ["O", 0.8665, 0.1177, 0.5425], ["O", 0.0921, 0.2913, 0.2143], ["Ga", 0.9541, 0.2167, 0.2247], ["Ga", 0.1254, 0.4031, 0.3313], ["O", 0.7613, 0.6303, 0.7484], ["O", 0.8872, 0.8808, 0.3813], ["O", 0.0091, 0.0736, 0.2993], ["O", 0.5004, 0.2875, 0.0173], ["Ga", 0.1549, 0.8934, 0.623], ["Ga", 0.1646, 0.6973, 0.8333], ["O", 0.3245, 0.1994, 0.3965], ["O", 0.6721, 0.2518, 0.1534], ["O", 0.1057, 0.7613, 0.5374], ["O", 0.7213, 0.238, 0.9058], ["O", 0.4287, 0.3153, 0.7652], ["In", 0.7888, 0.2848, 0.5131], ["O", 0.8622, 0.9661, 0.8856], ["O", 0.6676, 0.8592, 0.8429], ["Ga", 0.6139, 0.156, 0.993], ["O", 0.2209, 0.4565, 0.186], ["In", 0.4591, 0.4857, 0.6788], ["O", 0.4447, 0.3627, 0.2772], ["O", 0.0847, 0.5593, 0.8256], ["In", 0.7144, 0.5064, 0.2995], ["O", 0.9039, 0.8728, 0.1375], ["O", 0.7083, 0.0232, 0.3636], ["O", 0.0949, 0.9962, 0.006], ["In", 0.5692, 0.1918, 0.7154], ["O", 0.5328, 0.7153, 0.0257], ["Ga", 0.438, 0.3858, 0.91], ["O", 0.5261, 0.6499, 0.6315], ["O", 0.238, 0.0153, 0.2723], ["Ga", 0.5244, 0.6995, 0.4815], ["O", 0.6149, 0.251, 0.4274], ["Ga", 0.9398, 0.5502, 0.1889], ["O", 0.2362, 0.8043, 0.7357], ["O", 0.288, 0.415, 0.9565], ["O", 0.2499, 0.6975, 0.9735], ["O", 0.8497, 0.4188, 0.1841], ["O", 0.0763, 0.2937, 0.4389], ["O", 0.0707, 0.9763, 0.7427], ["O", 0.6479, 0.0145, 0.0639], ["Ga", 0.8287, 0.31, 0.7728], ["Ga", 0.1973, 0.3317, 0.0855], ["Ga", 0.0691, 0.3467, 0.5948], ["Ga", 0.7709, 0.9447, 0.7519], ["O", 0.5256, 0.5051, 0.8504], ["Ga", 0.0137, 0.9162, 0.879], ["O", 0.8749, 0.6777, 0.5119], ["O", 0.4576, 0.747, 0.8283], ["In", 0.1882, 0.6386, 0.1347], ["O", 0.0811, 0.3365, 0.9711], ["O", 0.0232, 0.529, 0.326], ["O", 0.387, 0.9239, 0.9712], ["In", 0.6277, 0.6576, 0.8732], ["Ga", 0.546, 0.3545, 0.1532], ["O", 0.859, 0.4261, 0.8848], ["O", 0.9146, 0.3477, 0.6353], ["Ga", 0.7597, 0.7166, 0.6186], ["O", 0.359, 0.6291, 0.2136], ["O", 0.4404, 0.8959, 0.6611]]}, "structure_after_r2scan": {"lattice_angstrom": [[11.427, 0.085, 0.025], [0.085, 11.681, -0.206], [0.025, -0.206, 11.451]], "sites_fractional": [["O", 0.0352, 0.9773, 0.5206], ["O", 0.2824, 0.1879, 0.1048], ["O", 0.4932, 0.0991, 0.8887], ["O", 0.4342, 0.1343, 0.6337], ["O", 0.2932, 0.6002, 0.6973], ["O", 0.5032, 0.1204, 0.2322], ["O", 0.4393, 0.8372, 0.241], ["In", 0.5081, 0.9275, 0.8302], ["In", 0.5698, 0.9529, 0.2374], ["O", 0.1823, 0.3704, 0.713], ["O", 0.7002, 0.299, 0.6755], ["O", 0.5726, 0.6147, 0.3587], ["O", 0.0609, 0.511, 0.56], ["O", 0.9293, 0.1804, 0.7784], ["Ga", 0.3855, 0.7409, 0.6806], ["O", 0.2602, 0.9655, 0.5084], ["Ga", 0.8774, 0.046, 0.393], ["Ga", 0.4083, 0.9989, 0.5584], ["In", 0.2935, 0.8455, 0.3462], ["In", 0.0331, 0.1607, 0.9251], ["O", 0.1315, 0.1746, 0.6048], ["In", 0.5389, 0.6836, 0.1949], ["In", 0.2918, 0.2289, 0.6977], ["Ga", 0.6636, 0.1756, 0.2984], ["In", 0.0768, 0.9411, 0.1735], ["In", 0.801, 0.3225, 0.0249], ["Ga", 0.1504, 0.4209, 0.8624], ["O", 0.3604, 0.7332, 0.4815], ["O", 0.9112, 0.1824, 0.0669], ["Ga", 0.9934, 0.0958, 0.6449], ["Ga", 0.3907, 0.7591, 0.9699], ["Ga", 0.6503, 0.9587, 0.5141], ["O", 0.5091, 0.9672, 0.4389], ["O", 0.2115, 0.1615, 0.8491], ["In", 0.9151, 0.6088, 0.8927], ["In", 0.3017, 0.0695, 0.9626], ["Ga", 0.957, 0.8257, 0.5107], ["O", 0.0245, 0.5895, 0.0652], ["O", 0.8271, 0.2103, 0.3278], ["O", 0.3925, 0.3677, 0.561], ["In", 0.2062, 0.612, 0.5349], ["O", 0.1586, 0.7892, 0.2306], ["Ga", 0.9342, 0.5378, 0.4685], ["O", 0.6829, 0.8138, 0.2], ["O", 0.6541, 0.7971, 0.5271], ["Ga", 0.8338, 0.7952, 0.252], ["O", 0.8534, 0.8584, 0.6446], ["O", 0.7788, 0.6897, 0.9823], ["O", 0.7983, 0.4551, 0.4451], ["In", 0.1527, 0.1164, 0.4263], ["Ga", 0.3488, 0.4993, 0.2814], ["O", 0.8347, 0.6404, 0.257], ["Ga", 0.4474, 0.2927, 0.4343], ["Ga", 0.3419, 0.1317, 0.2428], ["O", 0.0274, 0.7604, 0.8622], ["O", 0.6682, 0.0266, 0.6674], ["O", 0.6097, 0.5018, 0.1518], ["O", 0.2521, 0.4922, 0.4061], ["In", 0.7635, 0.8725, 0.0179], ["O", 0.8674, 0.1222, 0.5384], ["O", 0.0886, 0.2904, 0.2107], ["Ga", 0.9503, 0.217, 0.2199], ["Ga", 0.1288, 0.4035, 0.3287], ["O", 0.7649, 0.6318, 0.7454], ["O", 0.8829, 0.8808, 0.3802], ["O", 0.0065, 0.0755, 0.2928], ["O", 0.4874, 0.2956, 0.0297], ["Ga", 0.1571, 0.8983, 0.6191], ["Ga", 0.1701, 0.6861, 0.8175], ["O", 0.3233, 0.1976, 0.3898], ["O", 0.6665, 0.2494, 0.1537], ["O", 0.1097, 0.7673, 0.5264], ["O", 0.6948, 0.2213, 0.9078], ["O", 0.4371, 0.3156, 0.7807], ["In", 0.7852, 0.2877, 0.5093], ["O", 0.8712, 0.9675, 0.8903], ["O", 0.6742, 0.8611, 0.846], ["Ga", 0.5989, 0.1507, 0.0149], ["O", 0.2186, 0.454, 0.1872], ["In", 0.4489, 0.4814, 0.6855], ["O", 0.4486, 0.3757, 0.2897], ["O", 0.0791, 0.5539, 0.8251], ["In", 0.7179, 0.5091, 0.2979], ["O", 0.9121, 0.8696, 0.1347], ["O", 0.7087, 0.0286, 0.3674], ["O", 0.1054, 0.9976, 0.9964], ["In", 0.5792, 0.1929, 0.7476], ["O", 0.5324, 0.7177, 0.0249], ["Ga", 0.436, 0.3952, 0.9218], ["O", 0.5169, 0.6341, 0.6243], ["O", 0.2356, 0.0129, 0.2716], ["Ga", 0.5256, 0.7026, 0.4835], ["O", 0.6086, 0.262, 0.4253], ["Ga", 0.9419, 0.5398, 0.1851], ["O", 0.2347, 0.808, 0.7303], ["O", 0.2809, 0.4193, 0.9618], ["O", 0.2504, 0.6907, 0.9626], ["O", 0.848, 0.4133, 0.1773], ["O", 0.0853, 0.2979, 0.4357], ["O", 0.0692, 0.9812, 0.7387], ["O", 0.6474, 0.0104, 0.0734], ["Ga", 0.8384, 0.3183, 0.7608], ["Ga", 0.195, 0.3276, 0.0843], ["Ga", 0.0753, 0.3514, 0.5913], ["Ga", 0.7781, 0.9475, 0.759], ["O", 0.5189, 0.5118, 0.8564], ["Ga", 0.0239, 0.9126, 0.8743], ["O", 0.8782, 0.6808, 0.508], ["O", 0.4625, 0.7458, 0.8239], ["In", 0.1894, 0.637, 0.1243], ["O", 0.0767, 0.3313, 0.9704], ["O", 0.0197, 0.5229, 0.3261], ["O", 0.383, 0.9171, 0.9748], ["In", 0.6295, 0.6575, 0.8726], ["Ga", 0.5461, 0.3611, 0.161], ["O", 0.8489, 0.4233, 0.8849], ["O", 0.9182, 0.3524, 0.6258], ["Ga", 0.7667, 0.7206, 0.6209], ["O", 0.3606, 0.6266, 0.1999], ["O", 0.4468, 0.8909, 0.6631]]}, "run_times": ["r²SCAN and HSE06 on the channel's crystal in our DFT code (4 atoms): 11 s on 16 vCPUs (Intel Xeon).", "melt, quench and vibrations of the glass with PET-MAD, 6 runs (120 atoms): 1,058 to 2,500 s each on 4 vCPUs (AMD EPYC, Intel Xeon).", "r²SCAN relaxation of the glass in our DFT code, 6 runs (120 atoms): 243 to 666 s each on 16 vCPUs (Intel Xeon).", "levels of the glass in our DFT code, once with HSE06 and twice with dielectric-dependent PBE0, 6 runs (120 atoms): 557 to 1,065 s each on 16 vCPUs (Intel Xeon).", "melt and quench of the insulator on the channel with PET-MAD, 10 runs (302 atoms): 634 to 1,747 s each on 16 vCPUs (AMD EPYC, Intel Xeon).", "r²SCAN relaxation of the stack in our DFT code, 10 runs (392 atoms): 333 to 2,398 s each on 16 vCPUs (Intel Xeon)."]}